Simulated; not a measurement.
{"material": "AlN with Sc on 27.1% of the cation sites, as a (0001) film at +1% biaxial strain", "series": ["AlN with n Sc on cation sites, in a cell of 48 formula units, as a film at +1% strain: the number n changes", "AlN with 13 Sc on cation sites, in a cell of 48 formula units, as a film: the strain changes"], "method": "Plane-wave PAW DFT in our DFT code, with static nuclei, in a neutral periodic cell of 48 formula units, Al35Sc13N48. Structures were searched with the learned potential PET-MAD, which also proposed the steps, and relaxed on r²SCAN+rVV10's forces at the k-point (¼, ¼, ¼). Values in r²SCAN, PBEsol and LDA are each relaxed again in that functional, on its own lattice, and HSE06's are single points on the r²SCAN+rVV10 structures. Energies, gaps and charges are taken on four k-points that include Γ, after a search for lower electronic states, which also tries spin in the main method, and in the others if the gap is narrow. A gap is between the last filled and the first empty level there, a defect's included. The smooth cutoff is centred at 570 eV, or 510 eV in HSE06. The film is a bulk cell with no surfaces, whose plane is held at this strain from the same composition's stress-free wurtzite phase (positive is tensile). Its height is free. The cations are in one fixed quasi-random arrangement. Coordinations are Hoppe's effective ones, with their weighted bond lengths. The layered structure is the wurtzite's own cell, relaxed with each column's mean buckling held at zero, so it needn't be a minimum. Two cells' levels are lined up by the mean electrostatic potential at their N atoms. There is no vibrational, surface or interface energy.", "known_errors": ["The checks against measurements give mean differences, for r²SCAN+rVV10 unless another method is named. Our marks were set beforehand. A value's is in brackets, and changes between compositions or stresses have to be within 50% of their size, with 80% going the right way.", "The lattice constant a, against AlScN and GaScN films: 0.8% off on 13 values (mark 1%); the changes are 31% off; 9 of 9 go the right way. This met our marks.", "The ratio c/a, against AlScN, AlBN, GaScN and ZnMgO films: 0.9% off on 20 values (mark 1.5%); the changes are 33% off; 12 of 12 go the right way. This met our marks.", "The HSE06 gap, against AlScN, AlBN, AlYN and ZnMgO films: 12% off on 13 values (mark 10%); the changes are 39% off; 7 of 8 go the right way. This missed our marks.", "The dopant's share past which rock salt is lower than wurtzite, against where it first appears in films: 33% off on 4 values (mark 25%). This missed our marks. It's 49% against 35 to 40% in AlScN, 37% against 58% in ZnMgO, and 19% against 30% in AlCrN.", "Other dopants weren't checked, nor the effects of vacancies or strain.", "VASP's r²SCAN+rVV10 differs by 1% on 7 energies (of 339 meV per formula unit on average).", "In undoped crystals, on 33 energies (of 350 meV per formula unit on average), the differences from the RPA are 3% for r²SCAN+rVV10, 5% for r²SCAN, 9% for PBEsol, 6% for LDA and 4% for HSE06.", "A doped cell's stress-free phases are searched twice, the second time harder. So a lower form may remain.", "Another quasi-random arrangement of the dopants changed 36 energies between phases by 5% on average, and 27 meV per formula unit at most."], "energy_over_the_wurtzite_phase_meV_per_formula_unit": {"layered hexagonal (held flat)": {"r²SCAN+rVV10": 206.5, "r²SCAN": 216.9, "PBEsol": 166.8, "LDA": 160.3, "HSE06": 205.4, "methods_agree_on_the_sign": "yes"}}, "lowest_of_these": {"r²SCAN+rVV10": "wurtzite", "r²SCAN": "wurtzite", "PBEsol": "wurtzite", "LDA": "wurtzite", "HSE06": "wurtzite"}, "changes": {"from": "AlN with Sc on 27.1% of the cation sites, as a (0001) film at 0% biaxial strain", "the layered hexagonal (held flat) phase's energy over the wurtzite phase's, in meV per formula unit": {"r²SCAN+rVV10": -67.1, "r²SCAN": -66.4, "PBEsol": -64.3, "LDA": -66.2, "HSE06": -66.2, "methods_agree_on_the_sign": "yes"}, "the wurtzite phase's gap, in eV": {"r²SCAN+rVV10": -0.23, "r²SCAN": -0.21, "PBEsol": -0.24, "LDA": -0.24, "HSE06": -0.23, "methods_agree_on_the_sign": "yes"}, "the wurtzite phase's last filled and first empty levels, in eV": {"HSE06": [0.16, -0.06]}}, "phases": {"wurtzite": {"search": "PET-MAD relaxed 17 starts, of which 17 kept this phase, and r²SCAN+rVV10 refined 1.", "r²SCAN+rVV10": {"a_A": 3.261, "c_A": 4.951, "c_over_a": 1.518, "mean_u": 0.3963, "least_and_most_buckling_of_a_column_A": [0.3, 0.59], "volume_per_cation_site_A3": 22.79, "by_element": {"Al": {"coordination": 4.0, "bond_A": 1.91, "bader_charge_e": 2.49}, "Sc": {"coordination": 4.0, "bond_A": 2.081, "bader_charge_e": 1.89}, "N": {"coordination": 3.8, "bond_A": 1.941, "bader_charge_e": -2.33}}, "mean_stress_in_the_plane_GPa": 3.2}, "r²SCAN": {"a_A": 3.264, "c_A": 4.966}, "PBEsol": {"a_A": 3.267, "c_A": 4.934}, "LDA": {"a_A": 3.243, "c_A": 4.882}, "gap_eV": {"r²SCAN+rVV10": 3.69, "r²SCAN": 3.74, "PBEsol": 3.18, "LDA": 3.14, "HSE06": 4.57}}, "layered hexagonal (held flat)": {"r²SCAN+rVV10": {"a_A": 3.261, "c_A": 4.423, "c_over_a": 1.356, "mean_u": 0.5, "least_and_most_buckling_of_a_column_A": [0.0, 0.0], "volume_per_cation_site_A3": 20.36, "by_element": {"Al": {"coordination": 3.8, "bond_A": 1.879, "bader_charge_e": 2.52}, "Sc": {"coordination": 4.5, "bond_A": 2.05, "bader_charge_e": 1.85}, "N": {"coordination": 3.8, "bond_A": 1.915, "bader_charge_e": -2.34}}, "mean_stress_in_the_plane_GPa": -21.7}, "r²SCAN": {"a_A": 3.264, "c_A": 4.438}, "PBEsol": {"a_A": 3.267, "c_A": 4.408}, "LDA": {"a_A": 3.243, "c_A": 4.358}, "gap_eV": {"r²SCAN+rVV10": 1.99, "r²SCAN": 2.02, "PBEsol": 1.57, "LDA": 1.51, "HSE06": 2.79}, "last_filled_and_first_empty_levels'_shifts_from_the_wurtzite_phase_eV": {"HSE06": [1.35, -0.44]}}}, "r²SCAN+rVV10_structure_of_the_wurtzite_phase": {"cell_A": [[9.782, 0.0, 0.0], [0.0, 11.296, 0.0], [0.0, 0.0, 9.901]], "fractional_positions": {"Al": "0.0000 0.0094 0.0019; 0.1620 0.2515 0.0029; 0.9986 0.1637 0.2526; 0.1614 0.4121 0.2498; 0.9943 0.0026 0.5029; 0.1530 0.2536 0.5016; 0.9950 0.1700 0.7526; 0.1575 0.4155 0.7536; 0.0035 0.4969 0.0006; 0.0023 0.6700 0.2575; 0.1558 0.9192 0.2570; 0.9945 0.4974 0.5040; 0.1566 0.7536 0.5060; 0.9947 0.6623 0.7458; 0.1580 0.9203 0.7483; 0.3295 0.1724 0.2624; 0.5035 0.4084 0.2593; 0.5094 0.2476 0.4998; 0.3328 0.4945 0.0079; 0.5007 0.7467 0.9986; 0.5078 0.9205 0.2576; 0.5101 0.7515 0.5055; 0.5047 0.9127 0.7471; 0.8369 0.2488 0.0008; 0.6703 0.1611 0.2582; 0.6738 0.9985 0.5055; 0.8345 0.2500 0.5038; 0.6757 0.1661 0.7476; 0.8379 0.4164 0.7552; 0.6628 0.4985 0.9987; 0.8378 0.9195 0.2568; 0.6775 0.5006 0.5058; 0.8345 0.7510 0.5055; 0.6733 0.6679 0.7521; 0.8399 0.9201 0.7475", "Sc": "0.1597 0.7509 0.9909; 0.3305 0.9995 0.0029; 0.5011 0.2526 0.0006; 0.3326 0.9943 0.4839; 0.3272 0.1655 0.7336; 0.5041 0.4178 0.7377; 0.3313 0.6717 0.2429; 0.3269 0.4960 0.4844; 0.3325 0.6680 0.7407; 0.6714 0.0002 0.9920; 0.8359 0.4133 0.2408; 0.8374 0.7506 0.9910; 0.6684 0.6687 0.2456", "N": "0.9992 0.0034 0.1957; 0.1626 0.2476 0.1974; 0.9957 0.1649 0.4445; 0.1447 0.4105 0.4387; 0.9987 0.0074 0.6932; 0.1460 0.2575 0.6916; 0.0000 0.1718 0.9456; 0.1665 0.4147 0.9487; 0.0138 0.5099 0.1912; 0.1541 0.7604 0.2011; 0.9976 0.6634 0.4518; 0.1454 0.9122 0.4468; 0.9979 0.4988 0.6961; 0.1486 0.7569 0.7005; 0.9983 0.6493 0.9337; 0.1530 0.9274 0.9389; 0.3316 0.0027 0.2264; 0.5015 0.2434 0.2147; 0.3291 0.1829 0.4582; 0.5184 0.4122 0.4547; 0.3327 0.9828 0.6976; 0.5151 0.2405 0.6916; 0.3211 0.1732 0.9451; 0.4974 0.4264 0.9470; 0.3342 0.4829 0.2093; 0.5009 0.7665 0.1891; 0.3326 0.6836 0.4617; 0.5202 0.9108 0.4477; 0.3162 0.4919 0.6915; 0.5176 0.7518 0.6949; 0.3402 0.6577 0.9620; 0.4995 0.9039 0.9370; 0.6705 0.9997 0.2048; 0.8332 0.2346 0.1927; 0.6726 0.1627 0.4503; 0.8339 0.4144 0.4515; 0.6715 0.9996 0.7004; 0.8346 0.2524 0.6960; 0.6794 0.1748 0.9372; 0.8348 0.4152 0.9539; 0.6532 0.4920 0.1897; 0.8474 0.7581 0.2020; 0.6714 0.6647 0.4554; 0.8351 0.9161 0.4509; 0.6859 0.5076 0.6975; 0.8352 0.7534 0.7015; 0.6583 0.6601 0.9473; 0.8503 0.9253 0.9366"}}, "run_times": ["one phase's search with PET-MAD, and its r²SCAN+rVV10 relaxations in our DFT code (96 atoms): 152 s on 4 vCPUs (AMD EPYC).", "one phase's search with PET-MAD, and its r²SCAN+rVV10 relaxations in our DFT code (96 atoms): 166 s on 8 vCPUs (AMD EPYC).", "one phase's r²SCAN+rVV10 relaxations in our DFT code as a clamped film, with starts and steps from PET-MAD (96 atoms): 162 s on 4 vCPUs (AMD EPYC).", "one route's r²SCAN+rVV10 relaxations and elastic bands in our DFT code, with starts and steps from PET-MAD (96 atoms): 640 s on 4 vCPUs (AMD EPYC).", "r²SCAN+rVV10 single points in our DFT code, with a search for lower electronic states and Bader charges (96 atoms): 293 s on 16 vCPUs (AMD EPYC).", "the phases, bands and saddle relaxed again in r²SCAN, in our DFT code, with steps from PET-MAD (96 atoms): 290 s on 8 vCPUs (AMD EPYC).", "r²SCAN single points in our DFT code, with a search for lower electronic states (96 atoms): 110 s on 16 vCPUs (AMD EPYC).", "the phases, bands and saddle relaxed again in PBEsol, in our DFT code, with steps from PET-MAD (96 atoms): 357 s on 8 vCPUs (AMD EPYC).", "PBEsol single points in our DFT code, with a search for lower electronic states (96 atoms): 28 s on 16 vCPUs (AMD EPYC).", "the phases, bands and saddle relaxed again in LDA, in our DFT code, with steps from PET-MAD (96 atoms): 218 s on 8 vCPUs (AMD EPYC).", "LDA single points in our DFT code, with a search for lower electronic states (96 atoms): 33 s on 16 vCPUs (AMD EPYC).", "HSE06 single points in our DFT code, with a search for lower electronic states (96 atoms): 29 s on one H200."]}